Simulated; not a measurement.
{"material": "amorphous SiO₂/largely crystalline HfO₂ with an oxide layer of 75% La and 25% Zr", "family": "dipole layers between amorphous silica and largely crystalline hafnia", "design": {"dopant": "La", "codopant": "Zr", "share": 25}, "added_cations_1e14_per_cm2": {"La": 5.44, "Zr": 1.81}, "method": "Learned potentials made this structure. NEP89 quenched the two films, and PET-MAD relaxed them, and then, with every mass set to 25 u, melted the middle of the stack at 5000 K, held it at 3200 K for 4.5 ps, cooled it to 1400 K in 9 ps and then to 100 K, and relaxed it. r²SCAN at 500 eV (PAW, Γ point, dipole correction) then relaxed it for up to 12 steps, towards 0.12 eV/Å. Atoms tagged 0 stayed where the potentials put them, and those tagged 2 moved as one body. The undoped stacks' and crystalline oxides' values were calculated beforehand in the DFT code, with the same PAW files. A threshold shift is the vacuum step of a blank, which is the same stack with a layer of HfO₂, less this stack's.", "check_against_measurements": "This method missed its check: for six elements, differences between mean shifts were 0.32 V off, where 0.25 was allowed and predicting no change gives 0.44. That supports a large change's direction, and not its size. The other quantities are unchecked. No measured shift was compared for Zr.", "limits": "There is no silicon channel, gate metal or fixed charge, and the layer was put at the interface by hand. The potentials have no explicit long-range electrostatics. PET-MAD's energies favour large dipoles more than r²SCAN's do, so it probably exaggerates differences between layers. The slab's free faces can set its gap. The melt's height is fixed by an assumed volume for each oxide, which the added thickness mostly repeats.", "note": "This is one small glass. Its step scatters from glass to glass by 0.6 to 1.2 V, depending on the layer, so only the mean of many is a prediction. A state's shares are as the DFT code divides it among the atoms, and another division would give other shares.", "zero_of_the_shifts": "The blank only adds HfO₂ to HfO₂, which should shift nothing, yet its vacuum step lies 0.26 ± 0.05 V from that of the stack with no layer, for an unknown cause. So the zero of these shifts is unsure by about that much, and those from the blank were mostly more negative than the measured ones.", "threshold_shift_of_all_cells_V": {"mean": -0.582, "standard_error": 0.071, "cells": 128, "mean_from_the_stack_with_no_layer": -0.317}, "r2SCAN": {"vacuum_step_hafnia_less_silica_eV": 0.735, "slab_gap_eV": 2.794, "highest_filled_state_shares": {"O": 0.95, "Si": 0.0, "Hf": 0.04, "Zr": 0.0, "La": 0.01}, "lowest_empty_state_shares": {"O": 0.55, "Si": 0.44, "Hf": 0.0, "Zr": 0.0, "La": 0.01}, "threshold_shift_V": -2.025, "largest_force_left_eV_per_angstrom": 0.069, "dopants": {"La": {"effective_coordination_number": 5.57, "oxygen_bond_angstrom": 2.421, "share_of_its_oxygens_on_Si": 0.36, "share_of_its_oxygens_on_Hf": 0.75}, "Zr": {"effective_coordination_number": 6.04, "oxygen_bond_angstrom": 2.122, "share_of_its_oxygens_on_Si": 0.46, "share_of_its_oxygens_on_Hf": 0.69}}, "Si_O_Si_bridges": 41, "oxygens_on_one_Si": 13, "O_O_bonds": 0}, "structure_from_the_learned_potentials": {"cell_angstrom": [10.5, 10.5, 29.0], "elements": "O O O Si O Si Si Si Si O O O Si O O Si O O Si O Si O O Si O Si O Si O Si O O O O O Si O O Si O Si O O O O O O Si O O O O O O O Si O Si Si Si Si O Si O O O O O Si O O O O Hf O Hf Hf O O O O O O O O O Hf Hf O O O Hf O Hf O O O O Hf O Hf O O O Hf O Hf Hf O O O O Hf Hf Hf O Hf Hf O Hf O O O Hf Hf Hf O O O Hf O Hf O O O O O O O O Hf O O O O Zr La O O O O O O O La Zr O O La La O O La O La", "tags": "101001111001011111000011000010001111110101010010000100011110101101010100221221221222211121211122222122112111212212211112111122121221112121111222111111111111111111111", "positions_angstrom": [[3.355, 7.962, 12.734], [8.64, 5.703, 7.344], [2.097, 9.766, 8.992], [5.654, 4.928, 6.534], [6.681, 10.021, 8.644], [5.347, 0.34, 8.401], [2.552, 7.254, 14.036], [4.472, 8.357, 11.636], [1.606, 4.809, 9.036], [6.353, 4.644, 7.981], [8.553, 8.902, 7.226], [9.533, 10.256, 18.099], [1.719, 0.686, 8.325], [8.581, 0.987, 11.816], [8.152, 6.317, 11.651], [9.298, 10.217, 11.176], [4.401, 9.622, 7.844], [0.79, 2.28, 12.148], [2.967, 1.622, 5.756], [2.766, 3.223, 5.445], [8.082, 9.222, 8.723], [2.188, 3.916, 7.814], [7.699, 7.872, 9.567], [1.362, 1.128, 11.194], [8.873, 7.211, 5.197], [7.969, 4.474, 8.191], [9.904, 9.843, 5.185], [2.728, 4.519, 6.399], [9.229, 4.072, 12.202], [0.227, 0.651, 5.726], [0.451, 7.987, 6.567], [4.494, 1.259, 5.263], [4.715, 3.77, 13.622], [9.171, 10.042, 9.568], [8.348, 4.481, 9.737], [3.321, 8.757, 8.688], [1.352, 1.598, 9.616], [8.433, 8.912, 11.854], [8.563, 2.838, 5.803], [2.908, 0.985, 11.673], [8.208, 5.837, 5.774], [4.679, 0.912, 9.753], [2.876, 1.287, 7.35], [5.446, 1.846, 12.091], [8.455, 3.114, 7.417], [5.592, 3.574, 5.669], [4.934, 9.885, 11.92], [9.53, 8.482, 6.013], [0.432, 0.506, 7.342], [6.58, 5.996, 5.726], [1.726, 0.815, 5.064], [3.883, 8.192, 10.108], [4.114, 5.325, 6.66], [0.811, 6.047, 8.353], [7.326, 1.817, 5.388], [7.51, 7.692, 11.167], [6.142, 9.502, 15.665], [4.485, 0.824, 11.354], [5.596, 0.055, 16.727], [1.43, 6.865, 7.101], [5.993, 3.148, 12.903], [1.761, 5.754, 5.95], [8.083, 4.723, 11.337], [3.768, 6.227, 16.955], [8.563, 4.352, 5.118], [5.958, 7.65, 11.678], [5.712, 1.647, 7.502], [6.566, 10.452, 18.064], [5.797, 2.002, 5.931], [0.419, 10.299, 11.419], [2.737, 7.598, 7.731], [9.898, 2.016, 5.422], [8.257, 3.087, 22.123], [9.731, 10.086, 23.507], [9.713, 4.869, 19.955], [9.733, 3.086, 23.507], [1.894, 8.336, 22.404], [4.315, 3.782, 17.507], [0.527, 4.834, 23.875], [3.007, 6.586, 22.12], [4.375, 7.956, 18.949], [5.728, 6.588, 21.926], [8.586, 1.337, 23.936], [3.334, 4.836, 23.934], [8.255, 6.589, 22.123], [7.032, 3.141, 18.149], [2.838, 5.001, 18.47], [2.998, 8.106, 17.456], [0.526, 8.336, 23.878], [8.303, 1.384, 16.418], [5.726, 10.086, 21.926], [5.61, 3.174, 19.698], [6.967, 4.801, 20.243], [0.306, 6.698, 19.798], [0.48, 3.085, 21.919], [5.775, 1.335, 23.882], [3.009, 3.086, 22.119], [8.586, 8.338, 23.936], [4.48, 3.085, 23.51], [6.736, 8.301, 20.24], [7.144, 1.337, 22.411], [3.333, 1.337, 23.933], [1.137, 6.535, 13.655], [1.664, 1.256, 20.26], [7.145, 4.837, 22.409], [9.535, 6.471, 17.914], [5.706, 6.589, 19.788], [0.427, 9.991, 19.75], [0.478, 10.085, 21.92], [6.894, 6.31, 18.21], [0.478, 6.586, 21.921], [8.587, 4.838, 23.935], [0.399, 3.255, 16.513], [7.142, 8.337, 22.413], [1.896, 4.834, 22.404], [1.426, 1.444, 16.471], [4.369, 4.766, 15.637], [0.481, 2.941, 19.869], [9.704, 2.947, 18.23], [4.478, 10.085, 23.51], [1.63, 8.386, 20.397], [6.296, 4.732, 15.62], [1.703, 4.812, 20.243], [8.377, 4.867, 18.486], [1.895, 1.336, 22.403], [9.731, 6.586, 23.507], [9.643, 8.334, 19.845], [5.775, 4.835, 23.88], [2.352, 8.223, 15.363], [4.478, 6.584, 23.51], [5.73, 3.085, 21.925], [7.169, 2.99, 16.017], [6.835, 1.507, 20.206], [1.835, 3.2, 18.216], [3.333, 8.336, 23.932], [1.788, 6.765, 18.404], [0.526, 1.337, 23.875], [9.645, 1.292, 20.09], [1.568, 9.44, 18.016], [5.422, 1.616, 16.219], [8.284, 1.339, 18.59], [3.006, 10.086, 22.12], [8.255, 10.087, 22.123], [5.774, 8.336, 23.885], [4.263, 1.795, 19.083], [3.337, 1.994, 17.135], [2.119, 4.117, 13.26], [8.82, 4.25, 16.351], [9.024, 8.453, 15.547], [2.915, 3.268, 15.451], [1.05, 5.077, 16.489], [4.39, 4.957, 19.785], [7.253, 2.593, 13.889], [6.639, 4.136, 11.774], [9.911, 6.174, 15.376], [9.498, 2.318, 13.195], [0.131, 3.441, 14.483], [9.748, 0.578, 14.22], [7.791, 9.952, 14.211], [0.351, 9.999, 16.043], [4.048, 10.217, 17.21], [3.492, 5.956, 14.256], [8.063, 8.361, 18.067], [1.866, 4.614, 10.526], [4.819, 10.138, 19.826]]}, "structure_after_r2SCAN": {"cell_angstrom": [10.5, 10.5, 29.0], "elements": "O O O Si O Si Si Si Si O O O Si O O Si O O Si O Si O O Si O Si O Si O Si O O O O O Si O O Si O Si O O O O O O Si O O O O O O O Si O Si Si Si Si O Si O O O O O Si O O O O Hf O Hf Hf O O O O O O O O O Hf Hf O O O Hf O Hf O O O O Hf O Hf O O O Hf O Hf Hf O O O O Hf Hf Hf O Hf Hf O Hf O O O Hf Hf Hf O O O Hf O Hf O O O O O O O O Hf O O O O Zr La O O O O O O O La Zr O O La La O O La O La", "tags": "101001111001011111000011000010001111110101010010000100011110101101010100221221221222211121211122222122112111212212211112111122121221112121111222111111111111111111111", "positions_angstrom": [[3.398, 8.095, 12.614], [8.64, 5.703, 7.344], [2.128, 9.766, 8.962], [5.654, 4.928, 6.534], [6.681, 10.021, 8.644], [5.346, 0.328, 8.374], [2.63, 7.348, 13.907], [4.569, 8.409, 11.565], [1.616, 4.818, 9.038], [6.353, 4.644, 7.981], [8.553, 8.902, 7.226], [9.689, 10.417, 17.942], [1.719, 0.686, 8.325], [8.659, 1.059, 11.717], [8.262, 6.358, 11.617], [9.356, 10.268, 11.117], [4.413, 9.63, 7.758], [0.879, 2.307, 12.111], [2.967, 1.622, 5.756], [2.766, 3.223, 5.445], [8.082, 9.222, 8.723], [2.188, 3.916, 7.814], [7.72, 7.864, 9.539], [1.424, 1.133, 11.186], [8.873, 7.211, 5.197], [7.969, 4.474, 8.191], [9.904, 9.843, 5.185], [2.728, 4.519, 6.399], [9.354, 4.106, 12.106], [0.227, 0.651, 5.726], [0.451, 7.987, 6.567], [4.494, 1.259, 5.263], [4.784, 3.842, 13.467], [9.193, 10.057, 9.515], [8.425, 4.523, 9.698], [3.359, 8.77, 8.646], [1.389, 1.611, 9.604], [8.488, 8.958, 11.785], [8.563, 2.838, 5.803], [2.967, 0.933, 11.652], [8.208, 5.837, 5.774], [4.642, 0.906, 9.693], [2.876, 1.287, 7.35], [5.511, 1.916, 11.954], [8.455, 3.114, 7.417], [5.592, 3.574, 5.669], [5.083, 9.925, 11.825], [9.53, 8.482, 6.013], [0.432, 0.506, 7.342], [6.58, 5.996, 5.726], [1.726, 0.815, 5.064], [4.002, 8.227, 10.03], [4.114, 5.325, 6.66], [0.811, 6.047, 8.353], [7.326, 1.817, 5.388], [7.576, 7.711, 11.145], [6.193, 9.622, 15.48], [4.546, 0.85, 11.305], [5.721, 0.202, 16.552], [1.43, 6.865, 7.101], [6.072, 3.204, 12.79], [1.761, 5.754, 5.95], [8.183, 4.766, 11.298], [3.92, 6.374, 16.77], [8.563, 4.352, 5.118], [6.028, 7.654, 11.653], [5.712, 1.647, 7.502], [6.736, 10.614, 17.85], [5.797, 2.002, 5.931], [0.478, 10.299, 11.35], [2.737, 7.598, 7.731], [9.898, 2.016, 5.422], [8.417, 3.236, 21.956], [9.891, 10.235, 23.341], [9.871, 5.021, 19.817], [9.893, 3.235, 23.341], [2.054, 8.485, 22.238], [4.458, 3.92, 17.302], [0.687, 4.983, 23.708], [3.167, 6.735, 21.953], [4.549, 8.117, 18.774], [5.888, 6.737, 21.759], [8.746, 1.486, 23.769], [3.494, 4.985, 23.767], [8.415, 6.738, 21.957], [7.176, 3.286, 17.99], [2.966, 5.126, 18.272], [3.16, 8.237, 17.309], [0.686, 8.486, 23.712], [8.555, 1.608, 16.206], [5.886, 10.235, 21.76], [5.768, 3.325, 19.555], [7.12, 4.946, 20.076], [0.472, 6.852, 19.643], [0.64, 3.234, 21.753], [5.935, 1.485, 23.716], [3.169, 3.235, 21.953], [8.746, 8.487, 23.77], [4.64, 3.234, 23.343], [6.884, 8.448, 20.064], [7.304, 1.486, 22.245], [3.493, 1.486, 23.766], [1.231, 6.611, 13.53], [1.825, 1.4, 20.094], [7.305, 4.986, 22.243], [9.698, 6.624, 17.785], [5.848, 6.736, 19.624], [0.594, 10.138, 19.59], [0.638, 10.234, 21.754], [7.043, 6.45, 18.052], [0.638, 6.736, 21.754], [8.747, 4.988, 23.768], [0.513, 3.351, 16.398], [7.302, 8.486, 22.246], [2.056, 4.983, 22.238], [1.572, 1.57, 16.297], [4.518, 4.9, 15.462], [0.649, 3.084, 19.72], [9.836, 3.107, 18.115], [4.638, 10.235, 23.344], [1.796, 8.532, 20.226], [6.446, 4.85, 15.352], [1.867, 4.954, 20.058], [8.531, 5.018, 18.364], [2.055, 1.486, 22.237], [9.891, 6.736, 23.341], [9.808, 8.488, 19.697], [5.935, 4.984, 23.713], [2.423, 8.324, 15.219], [4.638, 6.734, 23.343], [5.89, 3.234, 21.759], [7.305, 3.15, 15.896], [6.992, 1.648, 20.033], [1.988, 3.296, 18.061], [3.493, 8.485, 23.765], [1.96, 6.913, 18.247], [0.686, 1.486, 23.709], [9.794, 1.441, 19.946], [1.73, 9.581, 17.863], [5.586, 1.761, 16.045], [8.457, 1.492, 18.446], [3.166, 10.235, 21.954], [8.415, 10.236, 21.957], [5.934, 8.485, 23.718], [4.435, 1.959, 18.909], [3.477, 2.125, 16.973], [2.207, 4.209, 13.169], [8.952, 4.421, 16.226], [9.144, 8.575, 15.441], [3.035, 3.409, 15.29], [1.206, 5.163, 16.41], [4.546, 5.104, 19.572], [7.342, 2.653, 13.747], [6.723, 4.202, 11.672], [10.067, 6.328, 15.334], [9.575, 2.38, 13.166], [0.229, 3.529, 14.38], [9.886, 0.6, 14.049], [7.897, 10.011, 14.112], [0.512, 10.122, 15.904], [4.178, 10.39, 17.047], [3.615, 6.082, 14.09], [8.217, 8.508, 17.953], [1.941, 4.645, 10.514], [5.001, 10.297, 19.662]]}, "run_times": ["melt and quench of 2 cells with the learned potential PET-MAD, 64 runs (165 atoms): 2,070 to 5,464 s each on 4 vCPUs (AMD EPYC, Intel Xeon).", "r²SCAN relaxation, 128 runs (165 atoms): 116 to 907 s each on 16 vCPUs (AMD EPYC, Intel Xeon).", "HSE06 single point, 4 runs (165 atoms): 551 to 879 s each on 16 vCPUs (AMD EPYC, Intel Xeon)."]}